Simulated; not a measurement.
{"defect": "Ga in place of Si", "place": "2.8 Å into the amorphous SiO₂ from interface 2, GaN(1-100) under SiO₂", "stack": "SiO₂ on GaN(1-100)", "series": ["Ga on the Si site of amorphous SiO₂ in a stack of SiO₂ on GaN(1-100), by its depth at interface 2, GaN(1-100) under SiO₂"], "model": "The clean cell has 269 atoms and is 12.7 × 10.4 Å in the plane. It repeats 13 Å of GaN and 12 Å of amorphous SiO₂, with no vacuum. In the plane the GaN has r²SCAN's lattice constant (a = 3.184 Å). The film is one small, fully bonded network of about 2.2 g/cm³, which stands in for the glass. Each face has seven Ga–O and seven N–Si bonds to the film. The cell is one of 48 networks that were annealed by switching bonds under a model of springs, with four H atoms on chosen sorts of site. The learned potential PET-MAD relaxed the lowest, and r²SCAN chose among eight for a low energy, a clean gap, a small field in the channel and a usual density. The cell was aged until 47 anneals and pushes with PET-MAD proposed nothing that r²SCAN put 0.01 eV lower. r²SCAN then relaxed its atoms and its period. A real interface has many local structures, and this is only one.", "method": "Plane-wave PAW DFT in our DFT code, with waves that fade out about a cutoff of 510 eV and end at 561, the one k-point (¼, ¼, ¼) and 0.01 eV of Gaussian smearing. The meta-GGA r²SCAN and the screened hybrid HSE06 each relaxed all the atoms, at a fixed lattice. The learned potential PET-MAD, which knows no charge, relaxed 48 starts near this site and proposed 14 forms. Rough neutral single points, and then the relaxed states' orbitals, suggested which charges could be stable with the Fermi level between about -1.2 and 4.8 eV on HSE06's scale below. No charge past ±4 was tried, nor past ±2 in a cell that differs from the clean one only by an O atom or an added H. r²SCAN relaxed the likeliest forms, and some that were built by rule, with the charge +4, +3, +2, +1, 0 or −1. In each charge that it held, it also relaxed any new form among the lowest two that another learned potential found from those forms and 32 or more distortions. That search had two rounds, whose starts and forms are counted together, repeats included. The second had more and other distortions, and handed up to twice as many forms to r²SCAN. HSE06 relaxed the lowest of them and further starts, with the charge +3, +2, +1, 0 or −1. Each charge's lowest state was then solved again, in every functional, with a free spin and a search for lower electronic states. A charge counts only if it stays at the defect. Its periodic images are removed by this study's own solution of Komsa and Pasquarello's model, with a Gaussian charge and a fitted dipole between layers of calculated permittivity, lined up at the far atoms. As a check, HSE06 relaxed each state again in a cell of twice the area, without that search. A layer's band edges are calculated apart, in the same functional on a k-mesh, and lined up by the potential at its inner atoms. They are the bulk material's, and lack a thin layer's confinement, though a monolayer's are those of the lone sheet. A crystal's have r²SCAN's shift from spin–orbit coupling, which nothing else has, and a glass's lie in the tails of its bands. No energy has vibrations or temperature.", "known_errors": "Against 10 measured levels of dangling bonds at Si and SiC under SiO₂, HSE06 was 0.58 eV off on average (28% of the gap). That failed our check, as it did no better between like cases than predicting no change. On Si its +1/0 levels were on average 0.31 eV too low (28%), and its 0/−1 levels 0.13 eV too high (12%). On SiC those of a C adatom over a second-layer C, which may not be the measured centre, were 2.01 eV too high (62%). On the hollow site, which was tried afterwards, its +1/0 level was 0.43 eV too low (13%), and its 0/−1 level 0.92 eV too high (28%). Against 46 measured levels of main-group defects in bulk crystals, placed in the middle of such stacks' channels, HSE06 gave a value for 43, and was 0.13 eV off on average (7% of the gap). That missed our marks, but beat predicting no change between like cases. Against 24 measured levels of transition metals placed likewise, HSE06 was 0.18 eV off on average (13% of the gap). That passed our check. Against 9 measured levels in insulators, which are less surely assigned, HSE06 gave a value for 7, and was 0.54 eV off on average (8% of the insulator's calculated gap), mostly too low. That missed our marks, but beat predicting no change between like cases. Against 36 measured valence offsets at insulators, HSE06 was 0.73 eV off on average (36% of their size), mostly too low. That missed our marks, but beat predicting no change between like cases. HSE06's isotropic hyperfine couplings were a median of 22% from 9 measured ones. That missed our marks, but beat predicting no change between like cases. A 4×4 k-mesh moved r²SCAN's formation energies of seven defects by up to 0.03 eV (about 1%) in a stack on Si that is 12 Å wide, and a Si vacancy's by 0.18 eV (about 5%) in one of 11 Å. The search for forms had one round unless the method says two, and it can miss a lower one, above all in a glass. After one round, a harder search put some charge over 0.1 eV lower in r²SCAN in 18 of 70 random defects, by 0.55 eV on average (19% of those formation energies) and up to 1.3. After two, a third round did so in 8 of 50 others, by 0.47 eV on average (23% of those formation energies) and up to 1.0. A state with fewer than two unpaired electrons had our DFT code's light search for lower electronic states, and its standard one lowered none of 180 such states. In 139 defects, VASP's r²SCAN levels on the same structures differed by 0.02 eV on average (0.8% of the first layer's HSE06 gap).", "notes": ["In HSE06 these atoms have left their sites in the clean stack, by up to 1.9 Å: in charge +3, +2 and +1, O233. The energies and levels of such a charge include that rearrangement.", "In HSE06's charge +2 the stack's own anions have bonded to each other (O233–O257), which takes two holes. A level that makes such a bond may be the stack's own, and the search reaches it beside only some defects.", "A cell of twice the area moves HSE06's energy of charge +3 by +0.44 eV and +2 by +0.21 eV, so the values aren't converged to better than that.", "The defect may have further levels in its own layer's wider gap, since a charge whose orbital lies in the bands of GaN can't be kept on it here.", "At a level outside the gap of GaN, one of the two charges would in time give its carrier to those bands. It stays at the defect here, since this thin cell's gap is wider or its own atoms hold it."], "conventions": "Edges, levels and orbitals count from each functional's own valence edge of GaN, where that layer comes nearest to the defect. A formation energy has the Fermi level there, and exchanges atoms with α-Ga and Si. A solid element has its r²SCAN structure, a dense k-mesh, and no spin unless it's Cr, Mn, Fe, Co or Ni. A hybrid's energy for a metal is a doubtful zero, as the program often warned there of an unstable state, and its search lowered Co and Ni by 0.1 to 0.3 eV an atom. Atoms keep their numbers in the clean stack. The near atoms' places count from the defect's centre, with z across the layers. Each is at its periodic image nearest that, so a bond may cross the cell's edge. An IAO charge is an atom's charge in our DFT code's intrinsic atomic orbitals. A distortion includes any shift of whole layers against each other, which so small a cell can exaggerate.", "the_site_in_the_clean_stack_in_HSE06": {"atoms": [{"atom": "Si184", "bonds_angstrom": ["O 1.611", "O 1.619", "O 1.639", "O 1.643"], "bond_angles_degrees": [100.1, 108.0, 108.2, 110.0, 114.1, 115.9], "iao_charge": 1.82}]}, "band_edges_eV": {"HSE06": {"GaN": {"valence": 0.0, "conduction": 3.21}, "amorphous SiO₂": {"valence": -1.18, "conduction": 6.29}}, "HISS": {"GaN": {"valence": 0.0, "conduction": 4.06}, "amorphous SiO₂": {"valence": -1.42, "conduction": 7.13}}, "TASK": {"GaN": {"valence": 0.0, "conduction": 3.11}, "amorphous SiO₂": {"valence": -1.0, "conduction": 7.49}}, "r²SCAN": {"GaN": {"valence": 0.0, "conduction": 2.36}, "amorphous SiO₂": {"valence": -0.9, "conduction": 5.46}}, "G₀W₀ from HSE06, in the bulk crystal, on HSE06's scale, with no like correction to the defect's levels": {"known_error": "G₀W₀'s edges aren't shown to be better than the hybrids'. It has no vertex terms or vibrations, its gap of Si is 1.41 eV, or 26% over the 1.12 measured at room temperature, and a start from r²SCAN made seven crystals' gaps 6 to 15% narrower.", "GaN": {"valence": -0.8, "conduction": 3.11}}}, "lowest held charges as the Fermi level rises through the gap of GaN": {"HSE06": ["+2", "0", "−1"], "HISS": ["+2", "0", "−1"], "TASK": ["0", "−1"], "r²SCAN": ["0", "−1"]}, "charge_transition_levels": [{"charges": "+3/+2", "eV": {"HSE06": -1.22, "HISS": -1.13, "TASK": -2.11}, "against GaN": {"under the valence edge": ["HSE06", "HISS", "TASK"]}, "in_HSE06": {"both_charges_can_be_the_lowest": true, "mass_weighted_distortion_angstrom_root_u": 6.5, "note": "The two charges differ in their bonds, so the distortion and any relaxation energy include that rebonding, which may have a barrier.", "from the edges of GaN, eV": {"over_valence": -1.22, "under_conduction": 4.43}, "from the edges of amorphous SiO₂, eV": {"over_valence": -0.04, "under_conduction": 7.51}, "at the fixed atoms of charge +3": {"vertical_level_eV": 2.67, "relaxation_energy_eV": 3.89}, "eV in a cell of twice the area": -1.46}}, {"charges": "+2/+1", "eV": {"HSE06": 0.7, "HISS": 0.93, "TASK": 0.27, "r²SCAN": 0.09}, "against GaN": {"in the gap": ["HSE06", "HISS", "TASK", "r²SCAN"]}, "in_HSE06": {"both_charges_can_be_the_lowest": false, "mass_weighted_distortion_angstrom_root_u": 8.5, "note": "The two charges differ in their bonds, so the distortion and any relaxation energy include that rebonding, which may have a barrier.", "from the edges of GaN, eV": {"over_valence": 0.7, "under_conduction": 2.51}, "from the edges of amorphous SiO₂, eV": {"over_valence": 1.88, "under_conduction": 5.59}, "at the fixed atoms of charge +2": {"vertical_level_eV": 2.6, "relaxation_energy_eV": 1.91}, "eV in a cell of twice the area": 0.51}}, {"charges": "+2/0", "eV": {"HSE06": 0.07, "HISS": 0.22, "TASK": -0.54, "r²SCAN": -0.57}, "against GaN": {"in the gap": ["HSE06", "HISS"], "under the valence edge": ["TASK", "r²SCAN"]}, "in_HSE06": {"both_charges_can_be_the_lowest": true, "note": "The two charges differ in their bonds, so the distortion and any relaxation energy include that rebonding, which may have a barrier.", "from the edges of GaN, eV": {"over_valence": 0.07, "under_conduction": 3.14}, "from the edges of amorphous SiO₂, eV": {"over_valence": 1.25, "under_conduction": 6.22}, "eV in a cell of twice the area": -0.04}}, {"charges": "+1/0", "eV": {"HSE06": -0.56, "HISS": -0.5, "TASK": -1.35, "r²SCAN": -1.24}, "against GaN": {"under the valence edge": ["HSE06", "HISS", "TASK", "r²SCAN"]}, "in_HSE06": {"both_charges_can_be_the_lowest": false, "mass_weighted_distortion_angstrom_root_u": 14.1, "note": "The two charges differ in their bonds, so the distortion and any relaxation energy include that rebonding, which may have a barrier.", "from the edges of GaN, eV": {"over_valence": -0.56, "under_conduction": 3.77}, "from the edges of amorphous SiO₂, eV": {"over_valence": 0.62, "under_conduction": 6.85}, "eV in a cell of twice the area": -0.59}}, {"charges": "0/−1", "eV": {"HSE06": 1.05, "HISS": 1.47, "TASK": 0.45, "r²SCAN": 0.5}, "against GaN": {"in the gap": ["HSE06", "HISS", "TASK", "r²SCAN"]}, "in_HSE06": {"both_charges_can_be_the_lowest": true, "mass_weighted_distortion_angstrom_root_u": 3.3, "from the edges of GaN, eV": {"over_valence": 1.05, "under_conduction": 2.16}, "from the edges of amorphous SiO₂, eV": {"over_valence": 2.23, "under_conduction": 5.24}, "at the fixed atoms of charge 0": {"vertical_level_eV": 2.26, "relaxation_energy_eV": 1.21}, "at the fixed atoms of charge −1": {"vertical_level_eV": 0.13, "relaxation_energy_eV": 0.91}, "eV in a cell of twice the area": 1.07}}], "U = E(q+1) + E(q−1) − 2E(q), in eV, by q": {"+2": {"HSE06": 1.92, "HISS": 2.06, "TASK": 2.38}, "+1": {"HSE06": -1.26, "HISS": -1.43, "TASK": -1.62, "r²SCAN": -1.33}, "0": {"HSE06": 1.61, "HISS": 1.97, "TASK": 1.8, "r²SCAN": 1.73}}, "charge_states": [{"charge": "+3", "formation_energy_eV": {"HSE06": 6.48, "HISS": 6.26}, "in_HSE06": {"net_spin_moment_mu_B": 0, "atoms": [{"atom": "Ga270", "bonds_angstrom": {"O236": 1.769, "O238": 1.773, "O233": 1.904, "O215": 2.157}, "bond_angles_degrees": [96.3, 99.5, 103.8, 115.1, 115.4, 126.4], "iao_charge": 1.24}, {"atom": "Ga3", "bonds_angstrom": {"N20": 1.881, "N27": 1.887, "N4": 1.897}, "bond_angles_degrees": [113.5, 115.7, 120.0], "iao_charge": 0.94, "iao_charge_in_the_clean_stack": 0.96}, {"atom": "O257", "bonds_angstrom": {"O233": 1.335, "O220": 1.553}, "bond_angles_degrees": [110.2], "iao_charge": 0.01, "iao_charge_in_the_clean_stack": -0.87}, {"atom": "Si198", "bonds_angstrom": {"O263": 1.56, "O226": 1.577, "O215": 1.66, "O235": 1.741}, "bond_angles_degrees": [105.2, 105.8, 107.1, 110.2, 110.9, 117.3], "iao_charge": 1.83, "iao_charge_in_the_clean_stack": 1.85}, {"atom": "O233", "bonds_angstrom": {"O257": 1.335, "Ga270": 1.904}, "bond_angles_degrees": [120.4], "iao_charge": -0.33, "iao_charge_in_the_clean_stack": -0.91}], "new_bonds_angstrom": {"Si198–O235": 1.74, "O215–Ga270": 2.16, "O220–O257": 1.55, "O233–O257": 1.33, "O233–Ga270": 1.9, "O236–Ga270": 1.77, "O238–Ga270": 1.77}, "broken_bonds_angstrom": {"Ga3–O257": 2.52, "Si198–O233": 3.45}, "largest_move_of_a_host_atom_angstrom": {"within 5 Å": 1.57, "beyond": 0.76}, "localised_orbitals": [{"eV": 1.99, "spin": "both", "filling": 0.0, "share_on_the_near_atoms": 0.78, "largest_shares": {"O257": 0.35, "O220": 0.3, "O233": 0.12, "Ga3": 0.06}}, {"eV": 4.18, "spin": "both", "filling": 0.0, "share_on_the_near_atoms": 0.67, "largest_shares": {"Ga270": 0.24, "O215": 0.09, "O233": 0.09, "O257": 0.06}}], "included_correction_for_periodic_images_eV": 1.11, "near_atoms_angstrom": {"Ga270": [0.05, 0.03, -0.55], "O238": [-0.21, 1.5, 0.41], "O233": [0.9, -1.41, 0.37], "O236": [-1.55, -0.34, -1.21], "O257": [1.2, -1.3, 1.67], "O215": [1.22, -0.12, -2.35], "Si186": [0.52, 2.2, 1.63], "Si170": [-2.78, 0.63, -0.81], "O230": [2.07, 1.76, 1.25], "O246": [-2.78, 1.03, 0.76], "O220": [2.74, -1.23, 1.85], "N4": [0.11, 1.54, 3.29], "O229": [-2.79, -1.46, 1.85], "O209": [-2.62, 2.07, -1.52], "Ga3": [0.04, -0.32, 3.68], "O263": [2.55, -2.21, -1.67], "Si198": [2.65, -0.94, -2.57], "O226": [3.89, 0.01, -2.33], "N20": [-1.54, -1.09, 4.34], "N27": [1.61, -1.05, 4.44], "O235": [2.73, -1.39, -4.25]}}, "change of HSE06's formation energy in a cell of twice the area, eV": 0.44}, {"charge": "+2", "formation_energy_eV": {"HSE06": 5.26, "HISS": 5.13, "r²SCAN": 6.48}, "in_HSE06": {"net_spin_moment_mu_B": 1, "atoms": [{"atom": "Ga270", "bonds_angstrom": {"O238": 1.758, "O236": 1.765, "O233": 1.919, "O215": 2.168}, "bond_angles_degrees": [98.4, 100.8, 107.4, 109.5, 114.3, 124.3], "iao_charge": 1.24}, {"atom": "O257", "bonds_angstrom": {"O233": 1.291, "Ga3": 2.101}, "bond_angles_degrees": [145.0], "iao_charge": -0.15, "iao_charge_in_the_clean_stack": -0.87}, {"atom": "O233", "bonds_angstrom": {"O257": 1.291, "Ga270": 1.919}, "bond_angles_degrees": [119.4], "iao_charge": -0.18, "iao_charge_in_the_clean_stack": -0.91}, {"atom": "Si198", "bonds_angstrom": {"O263": 1.557, "O226": 1.578, "O215": 1.661, "O235": 1.753}, "bond_angles_degrees": [104.1, 105.8, 106.2, 110.9, 111.8, 117.6], "iao_charge": 1.83, "iao_charge_in_the_clean_stack": 1.85}], "new_bonds_angstrom": {"Si198–O235": 1.75, "O215–Ga270": 2.17, "O233–O257": 1.29, "O233–Ga270": 1.92, "O236–Ga270": 1.77, "O238–Ga270": 1.76}, "broken_bonds_angstrom": {"Si198–O233": 3.71}, "largest_move_of_a_host_atom_angstrom": {"within 5 Å": 1.82, "beyond": 0.67}, "hirshfeld_spins": {"O257": 0.52, "O233": 0.43}, "hyperfine_couplings_MHz": [{"atom": "O257", "isotope": "O-17", "isotropic": -59.2, "principal_values": [-252.2, 34.8, 39.9]}, {"atom": "O233", "isotope": "O-17", "isotropic": -44.2, "principal_values": [-204.5, 32.9, 39.2]}, {"atom": "Ga270", "isotope": "Ga-69", "isotropic": -69.8, "principal_values": [-73.9, -71.1, -64.3]}, {"atom": "Ga3", "isotope": "Ga-69", "isotropic": -16.9, "principal_values": [-17.8, -17.3, -15.5]}], "localised_orbitals": [{"eV": 1.82, "spin": "down", "filling": 0.0, "share_on_the_near_atoms": 0.94, "largest_shares": {"O257": 0.49, "O233": 0.41}}, {"eV": 4.29, "spin": "up", "filling": 0.0, "share_on_the_near_atoms": 0.66, "largest_shares": {"Ga270": 0.26, "O215": 0.1, "O233": 0.08, "O238": 0.06}}, {"eV": 4.35, "spin": "down", "filling": 0.0, "share_on_the_near_atoms": 0.71, "largest_shares": {"Ga270": 0.28, "O215": 0.11, "O233": 0.08, "O238": 0.06}}], "included_correction_for_periodic_images_eV": 0.52, "near_atoms_angstrom": {"Ga270": [-0.09, 0.13, -0.59], "O233": [0.43, -1.41, 0.43], "O238": [-0.21, 1.61, 0.35], "O236": [-1.64, -0.22, -1.34], "O257": [0.13, -1.47, 1.69], "O215": [1.17, -0.1, -2.34], "Si186": [0.55, 2.23, 1.62], "O230": [2.08, 1.76, 1.24], "O246": [-2.77, 1.01, 0.75], "Si170": [-2.89, 0.68, -0.83], "Ga3": [0.08, -0.39, 3.49], "N4": [0.13, 1.52, 3.25], "O229": [-2.81, -1.45, 1.85], "O263": [2.53, -2.15, -1.58], "O220": [2.86, -1.24, 2.0], "Si198": [2.61, -0.91, -2.52], "O209": [-2.8, 2.14, -1.48], "O226": [3.83, 0.08, -2.33], "O235": [2.7, -1.37, -4.21]}}, "change of HSE06's formation energy in a cell of twice the area, eV": 0.21}, {"charge": "+1", "formation_energy_eV": {"HSE06": 5.96, "HISS": 6.06, "r²SCAN": 6.57}, "in_HSE06": {"net_spin_moment_mu_B": 0, "atoms": [{"atom": "Ga270", "bonds_angstrom": {"O236": 1.773, "O238": 1.782, "O233": 1.793, "O257": 2.06}, "bond_angles_degrees": [44.9, 105.9, 108.0, 123.0, 124.9, 129.0], "iao_charge": 1.26}, {"atom": "Si198", "bonds_angstrom": {"O263": 1.56, "O226": 1.584, "O215": 1.6, "O235": 1.783}, "bond_angles_degrees": [102.3, 103.9, 109.1, 111.0, 113.7, 116.1], "iao_charge": 1.84, "iao_charge_in_the_clean_stack": 1.85}, {"atom": "O233", "bonds_angstrom": {"O257": 1.491, "Ga270": 1.793}, "bond_angles_degrees": [77.1], "iao_charge": -0.43, "iao_charge_in_the_clean_stack": -0.91}], "new_bonds_angstrom": {"Si198–O235": 1.78, "O233–O257": 1.49, "O233–Ga270": 1.79, "O236–Ga270": 1.77, "O238–Ga270": 1.78, "O257–Ga270": 2.06}, "broken_bonds_angstrom": {"Si198–O233": 3.86}, "largest_move_of_a_host_atom_angstrom": {"within 5 Å": 1.86, "beyond": 0.74}, "localised_orbitals": [{"eV": -0.04, "spin": "both", "filling": 1.0, "share_on_the_near_atoms": 0.91, "largest_shares": {"O233": 0.55, "O257": 0.27}}], "included_correction_for_periodic_images_eV": 0.03, "near_atoms_angstrom": {"Ga270": [-0.44, -0.24, 0.05], "O238": [-0.33, 1.48, 0.51], "O233": [0.69, -1.49, 0.66], "O236": [-1.77, -0.41, -1.11], "O257": [-0.26, -1.31, 1.8], "Si186": [0.48, 2.19, 1.67], "O215": [1.25, -0.17, -2.55], "O230": [2.02, 1.78, 1.27], "Si170": [-2.93, 0.67, -0.83], "O246": [-2.88, 1.07, 0.74], "Ga3": [0.08, -0.45, 3.44], "N4": [0.11, 1.51, 3.33], "O209": [-2.62, 2.07, -1.56], "O220": [2.91, -1.21, 2.04], "O229": [-2.96, -1.4, 1.84], "O263": [2.62, -2.17, -1.68], "Si198": [2.66, -0.92, -2.61], "O226": [3.9, 0.05, -2.42], "O235": [2.81, -1.4, -4.32]}}, "change of HSE06's formation energy in a cell of twice the area, eV": 0.02, "higher_forms_without_the_electronic_search": {"r²SCAN": [{"eV_higher": 0.13, "net_spin_moment_mu_B": 0, "new_bonds_angstrom": {"Si198–O235": 1.79, "O229–Ga270": 2.1, "O233–O257": 1.47, "O233–Ga270": 1.81, "O236–Ga270": 1.79, "O238–Ga270": 1.8}, "broken_bonds_angstrom": {"Si198–O233": 5.02}}, {"eV_higher": 0.25, "net_spin_moment_mu_B": 0, "new_bonds_angstrom": {"O220–Ga270": 2.04, "O230–Ga270": 2.14, "O233–Ga270": 1.73, "O236–O238": 1.47, "O238–Ga270": 2.19, "O257–Ga270": 1.76}}]}}, {"charge": "0", "formation_energy_eV": {"HSE06": 5.4, "HISS": 5.56, "r²SCAN": 5.33}, "in_HSE06": {"net_spin_moment_mu_B": 1, "atoms": [{"atom": "Ga270", "bonds_angstrom": {"O233": 1.782, "O236": 1.798, "O238": 1.813, "O257": 2.018}, "bond_angles_degrees": [95.9, 100.8, 102.4, 108.7, 112.4, 133.1], "iao_charge": 1.22}, {"atom": "O257", "bonds_angstrom": {"Ga3": 1.915, "Ga270": 2.018}, "bond_angles_degrees": [125.3], "iao_charge": -0.38, "iao_charge_in_the_clean_stack": -0.87}], "new_bonds_angstrom": {"O233–Ga270": 1.78, "O236–Ga270": 1.8, "O238–Ga270": 1.81, "O257–Ga270": 2.02}, "largest_move_of_a_host_atom_angstrom": {"within 5 Å": 0.3, "beyond": 0.16}, "hirshfeld_spins": {"O257": 0.87}, "hyperfine_couplings_MHz": [{"atom": "O257", "isotope": "O-17", "isotropic": -54.1, "principal_values": [-331.7, 83.3, 86.0]}, {"atom": "Ga3", "isotope": "Ga-69", "isotropic": -90.9, "principal_values": [-94.3, -90.0, -88.3]}, {"atom": "Ga270", "isotope": "Ga-69", "isotropic": -45.0, "principal_values": [-48.0, -43.9, -42.9]}, {"atom": "O229", "isotope": "O-17", "isotropic": -15.5, "principal_values": [-26.5, -10.1, -10.1]}], "localised_orbitals": [{"eV": 1.74, "spin": "down", "filling": 0.0, "share_on_the_near_atoms": 0.94, "largest_shares": {"O257": 0.82}}], "included_correction_for_periodic_images_eV": 0.0, "near_atoms_angstrom": {"Ga270": [0.0, 0.0, 0.0], "O233": [1.74, -0.19, -0.34], "O236": [-1.48, -0.4, -0.93], "O238": [-0.41, 1.66, 0.59], "O257": [0.01, -1.08, 1.71], "Si170": [-2.74, 0.58, -0.76], "Si186": [0.43, 2.35, 1.72], "Si198": [2.41, -0.55, -1.74], "O230": [1.97, 1.93, 1.34], "O215": [1.22, -0.3, -2.8], "O246": [-2.89, 1.04, 0.78], "Ga3": [0.04, -0.35, 3.48], "O209": [-2.55, 1.99, -1.54], "O229": [-2.77, -1.43, 1.88], "O220": [2.8, -1.24, 2.04], "N4": [0.09, 1.61, 3.37], "O263": [2.8, -2.1, -1.75]}}, "change of HSE06's formation energy in a cell of twice the area, eV": -0.02}, {"charge": "−1", "formation_energy_eV": {"HSE06": 6.45, "HISS": 7.04, "r²SCAN": 5.83}, "in_HSE06": {"net_spin_moment_mu_B": 0, "atoms": [{"atom": "Ga270", "bonds_angstrom": {"O233": 1.821, "O257": 1.826, "O236": 1.842, "O238": 1.859}, "bond_angles_degrees": [95.0, 105.1, 106.3, 109.9, 116.0, 122.9], "iao_charge": 1.2}], "new_bonds_angstrom": {"O233–Ga270": 1.82, "O236–Ga270": 1.84, "O238–Ga270": 1.86, "O257–Ga270": 1.83}, "largest_move_of_a_host_atom_angstrom": {"within 5 Å": 0.35, "beyond": 0.14}, "localised_orbitals": [{"eV": 0.64, "spin": "both", "filling": 1.0, "share_on_the_near_atoms": 0.88, "largest_shares": {"O257": 0.68}}], "included_correction_for_periodic_images_eV": 0.17, "near_atoms_angstrom": {"Ga270": [-0.01, -0.2, 0.24], "O238": [-0.4, 1.58, 0.62], "O233": [1.71, -0.19, -0.35], "O236": [-1.45, -0.44, -0.89], "O257": [-0.03, -1.18, 1.77], "Si170": [-2.67, 0.57, -0.76], "Si186": [0.42, 2.32, 1.71], "Si198": [2.39, -0.54, -1.72], "O230": [1.98, 1.94, 1.35], "O215": [1.25, -0.31, -2.84], "O246": [-2.89, 1.08, 0.76], "Ga3": [0.04, -0.4, 3.36], "O209": [-2.47, 1.97, -1.57], "N4": [0.09, 1.61, 3.38], "O229": [-2.93, -1.39, 1.87], "O220": [2.92, -1.19, 2.02], "O263": [2.81, -2.09, -1.77]}}, "change of HSE06's formation energy in a cell of twice the area, eV": 0.01}], "to_add_to_HSE06's_formation_energies_eV": {"with Si from amorphous SiO₂ that is in equilibrium with the element O": -8.58}, "charges_tried_and_not_held": {"r²SCAN": {"+4": "a hole lay in the stack's own filled states, wholly or in part", "+3": "the charge or a change of bonds went elsewhere in the stack"}}, "agreement_of_the_functionals": {"formation_energies_of_one_sign": "5 of 5"}, "run_times": ["r²SCAN relaxation in our DFT code (269 atoms): 61 s on 16 vCPUs (AMD EPYC).", "search of the defect's forms with the learned potential PET-MAD, 2 runs (269 atoms): 171 to 361 s each on 16 vCPUs (AMD EPYC).", "r²SCAN single point with a search for lower states in our DFT code (269 atoms): 144 s on 16 vCPUs (AMD EPYC).", "r²SCAN rough single points on the proposed forms in our DFT code, 3 runs (269 atoms): 141 to 240 s each on 16 vCPUs (AMD EPYC 9755).", "r²SCAN relaxation in our DFT code, 30 runs (269 atoms): 12 to 43 s each on one H100.", "relaxations with a learned potential, and not DFT, 8 runs (269 atoms): 6 to 18 s each on one shared H100.", "r²SCAN single point with a search for lower states in our DFT code, 6 runs (269 atoms): 13 to 31 s each on one H100.", "HSE06 relaxation in our DFT code (269 atoms): 459 s on 16 vCPUs (AMD EPYC).", "HSE06 single point with a search for lower states in our DFT code (269 atoms): 43 s on one H200.", "HSE06 relaxation in our DFT code, 10 runs (269 to 538 atoms): 17 to 103 s each on one H100.", "HSE06 single point with a search for lower states in our DFT code, 10 runs (269 atoms): 42 to 87 s each on one H100.", "HISS single point with a search for lower states in our DFT code, 5 runs (269 atoms): 60 to 74 s each on one H100.", "HISS single point with a search for lower states in our DFT code (269 atoms): 66 s on one H200.", "TASK single point with a search for lower states in our DFT code, 5 runs (269 atoms): 13 to 17 s each on one H100.", "TASK single point with a search for lower states in our DFT code (269 atoms): 142 s on 16 vCPUs (AMD EPYC).", "HSE06 relaxation in our DFT code (538 atoms): 42 s on one H200."]}